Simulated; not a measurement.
{"formula": "Ba4Nb2TeO12", "space_group": "R3m", "property": "point defect", "of": {"defect": "interstitial Te"}, "method": {"name": "HSE06 supercell at one k-point, with the atoms held where r²SCAN left them after a search in PBEsol, and corrected for its size", "program": "VASP 6.6.1, with our DFT code for the band gap and the permittivities, and pydefect 0.10.1 for the correction"}, "notes": ["Charges from +6 to 0 were calculated, in a supercell of 57 atoms whose images lie 10.0 Å apart. There, at one mean-value k-point, away from Γ, VASP relaxed 28 defect structures with PBEsol, and then, with r²SCAN, the best at each charge that the defect held. A relaxation stops, often at its first step in the second functional, once it is predicted to gain under 4 meV more in the first or 8 meV in the second, and that gain is counted. One that runs out of steps may have up to 50 meV left. The size correction (after Kumagai and Oba) uses a static permittivity of 17 to 35 by axis.", "Each charge's spin was chosen at a k-point that splits degenerate levels, and in PBEsol unless another came close there, so a higher one may be the true one. Only its likeliest places were calculated, so a lower one may have been missed. Only the nearest neighbours are listed, so longer bonds may be left out.", "The remaining notes are on the crystal's structure and ground state.", "In a wide-gap oxide of Ti, V, Nb, Ta, Mo or W, the gap in r²SCAN is typically 0 to 15% below the measured edge of absorption, by our tests."], "caution": "Some of these results are doubtful; see the notes after them.", "structure": {"cell": {"a": 5.793, "c": 28.393}, "sites": [["Ba", "3a", 0, 0, 0], ["Ba", "3a", 0, 0, 0.1478], ["Ba", "3a", 0, 0, 0.4228], ["Ba", "3a", 0, 0, 0.576], ["Nb", "3a", 0, 0, 0.2854], ["Nb", "3a", 0, 0, 0.8642], ["Te", "3a", 0, 0, 0.7063], ["O", "9b", 0.161, 0.839, 0.7402], ["O", "9b", 0.1695, 0.8305, 0.5023], ["O", "9b", 0.1711, 0.8289, 0.9172], ["O", "9b", 0.1721, 0.8279, 0.3299]], "relaxed_in": "r²SCAN", "starting_structure": "a guess, made by putting other elements into another crystal's structure, and relaxing or resizing it with learned potentials"}, "values": {"host_band_gap_eV": 4.43, "stable_charges": [6, 5, 4, 2, 0], "further_charges_may_be_stable": true, "transition_levels": [{"charges": "+6/+5", "above_valence_band_eV": 2.4, "below_conduction_band_eV": 2.03}, {"charges": "+5/+4", "above_valence_band_eV": 2.46, "below_conduction_band_eV": 1.97}, {"charges": "+4/+2", "above_valence_band_eV": 2.72, "below_conduction_band_eV": 1.71}, {"charges": "+2/0", "above_valence_band_eV": 3.03, "below_conduction_band_eV": 1.4}]}, "ground_state": {"method": "r²SCAN", "program": "our DFT code", "energy_above_hull_meV_per_atom": 1, "magnetic_order": "none"}, "notes_on_the_results": {"notes": ["VASP then ran HSE06 on seven of the defect's structures and on the perfect cell, with the atoms held. Those are the states that were stable in r²SCAN or might become so, and the hybrid hasn't tested any other charge. The valence-band top is the perfect cell's highest level, moved by r²SCAN's step from its k-point to the true top, and the gap of 4.4 eV is HSE06's by our DFT code. These values leave out spin–orbit coupling, which narrows the ground state's gap by 0.02 eV.", "As the Fermi level rises through the gap, the defect's charge goes from +6 to +5, then +4, then +2, then 0. (+6/+5) lies 2.40 eV above the valence-band top and 2.03 eV below the conduction-band bottom. (+5/+4) lies 2.46 eV above the valence-band top and 1.97 eV below the conduction-band bottom. (+4/+2) lies 2.72 eV above the valence-band top and 1.71 eV below the conduction-band bottom. It takes more than one electron at once, but there the charge +3 lies 0.02 eV higher, so near that a negative U isn't shown. (+2/0) lies 3.03 eV above the valence-band top and 1.40 eV below the conduction-band bottom. It takes more than one electron at once (negative U), and there the charge +1 lies 0.49 eV higher. No negative state was found to be stable in the gap.", "Counting from the valence-band top, the study from r²SCAN's energies, in the same gap, has (+6/+5) at 2.50 eV; (+5/+4) at 2.52 eV; (+4/+2) at 2.81 eV; (+2/0) at 3.09 eV.", "At a charge of +4, it has 6 O at 1.94 to 2.35 Å, and one Nb atom has moved 0.7 Å away from it. At a charge of +5, with one unpaired electron and 84% of the atoms' spin on one Te and six O, it has 6 O at 1.90 to 1.93 Å. At a charge of +2, it has 6 O at 1.96 to 2.26 Å. At a charge of +6, it has 6 O at 1.87 to 1.96 Å. At a charge of 0, it has 3 O at 1.96 to 1.99 Å, and one Ba atom has moved 1.0 Å away from it.", "At a charge of +1, HSE06 leaves a force of 0.8 eV/Å, net of any in the perfect cell, on an atom of a localised state that misses being stable by 0.49 eV, so that state might gain up to some tenths of an eV by relaxing.", "No run was made at a negative charge, since the search stops where PBEsol shows no level of the defect's own for more electrons, so such a state isn't ruled out. At a charge of +6 the correction for the cell's size is 4.2 eV. It takes the charge as a point, and hasn't been tested here at so high a charge, so what rests on that state is less sure than usual.", "The charge +5 is stable by only 0.03 eV, which is within this method's error, so it may not be stable at all. In such a compound of Nb, HSE06's gap may be too wide as well as too narrow, and the levels' depths err with it."], "on_the_method": {"known_error": "This sort of defect wasn't checked systematically, but donors' levels deeper than 0.1 eV were 0.3 eV from measured ones on average, and anion vacancies' 0.5 eV."}}, "run_times": {"this_property": ["Our DFT code, r²SCAN single point (19 atoms, 32 k-points): 12 s on 4 vCPUs (AMD EPYC).", "Our DFT code, HSE06 single point with band energies (19 atoms, 25 k-points, bands at 3 k-points): 44 s on 16 vCPUs (AMD EPYC).", "Our DFT code, r²SCAN single point with band energies (19 atoms, 64 k-points, bands at 4 k-points): 14 s on 4 vCPUs (AMD EPYC).", "Our DFT code, r²SCAN DFPT Γ-point phonons, permittivity and Born charges with their ground state (19 atoms, 32 k-points, further k-points of its own for the field's response): 43 s on 16 vCPUs (AMD EPYC).", "pydefect, finite-size charge corrections, 33 runs: 2 to 3 s each on 4 vCPUs, summing to 68 s.", "Its runs, timed or not, include those on the perfect crystal, and the semilocal search for the defect's structures."]}}